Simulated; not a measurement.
{"formula": "Ba2MgAs2", "space_group": "Cmc2_1", "property": "point defect", "of": {"defect": "Mg vacancy"}, "method": {"name": "HSE06 supercell at one k-point, with the atoms held where r²SCAN+rVV10 left them after a search in PBEsol, and corrected for its size", "program": "VASP 6.6.1, with our DFT code for the band gap and the permittivities, and pydefect 0.10.1 for the correction", "known_error": "This sort of defect wasn't checked systematically, but donors' levels deeper than 0.1 eV were 0.3 eV from measured ones on average, and anion vacancies' 0.5 eV; it binds localised holes less deeply than our study in r²SCAN, by up to 2 eV in the widest gaps."}, "notes": ["Charges from +4 to −2 were calculated, in a supercell of 50 atoms whose images lie 12.1 Å apart. There, at one mean-value k-point, away from Γ, VASP relaxed 27 defect structures with PBEsol, and then, with r²SCAN+rVV10, the best at each charge that the defect held. A relaxation stops, often at its first step in the second functional, once it is predicted to gain under 4 meV more in the first or 8 meV in the second, and that gain is counted. One that runs out of steps may have up to 50 meV left. The size correction (after Kumagai and Oba) uses a static permittivity of 15.2 to 15.7 by axis.", "At a charge of 0 or above, the vacancy's holes can bond the anions around it in many ways. So further starting structures brought those anions together, or moved one towards the empty site. The most promising new structures, if any, were also relaxed in r²SCAN+rVV10, and count where it finds them clearly lower. A still lower one isn't ruled out.", "Only the nearest neighbours are listed, so longer bonds may be left out.", "The remaining notes are on the crystal's structure and ground state.", "The gap in r²SCAN+rVV10 is typically 20 to 30% too narrow, by our tests."], "caution": "Some of these results are doubtful; see the notes after them.", "structure": {"cell": {"a": 4.58, "b": 17.3, "c": 8.138}, "sites": [["Ba", "4a", 0, 0.0422, 0], ["Ba", "4a", 0, 0.2037, 0.3275], ["Mg", "4a", 0, 0.4072, 0.1411], ["As", "4a", 0, 0.168, 0.7135], ["As", "4a", 0, 0.4437, 0.8031]], "relaxed_in": "r²SCAN+rVV10", "starting_structure": "a calculated one from the Open Quantum Materials Database"}, "values": {"host_band_gap_eV": 1.46, "stable_charges": null, "transition_levels": [{"charges": "-1/-2", "above_valence_band_eV": null, "below_conduction_band_eV": null}]}, "ground_state": {"method": "r²SCAN+rVV10", "program": "our DFT code", "energy_above_hull_meV_per_atom": 0, "magnetic_order": "none"}, "notes_on_the_results": {"notes": ["VASP then ran HSE06 on eight of the defect's structures and on the perfect cell, with the atoms held. Those are the states that were stable in r²SCAN or might become so, and the hybrid hasn't tested any other charge. The valence-band top is the perfect cell's highest level, moved by r²SCAN's step from its k-point to the true top, and the gap of 1.5 eV is HSE06's by our DFT code.", "A carrier is widely spread in the hybrid. In so small a cell its exchange with itself and the size correction then make its level too deep, so that isn't settled. In our tests such acceptors came out 0.15 to 0.35 eV deeper than measured.", "A charge of +2 isn't counted, since its last carriers are probably the band's own, which only so small a cell holds near the defect.", "As the Fermi level rises through the gap, the defect's charge seems to go from +2 to −1, then −2. (+2/−1) isn't settled: at a charge of 0, a further hole may well be held like the one before it, but this method can't show by how much. Whatever that state's energy, the charges +1 and −1 cross 0.14 eV above the valence-band top and 1.32 eV below the conduction-band bottom, so the acceptor level is at least that deep. The charge of +2 may not be stable at all, since the state at a charge of 0 may lie lower. (−1/−2) isn't settled, and came out 0.28 eV above the valence-band top and 1.18 eV below the conduction-band bottom.", "Counting from the valence-band top, the study from r²SCAN+rVV10's energies, in the same gap, has (+2/−1) unsettled at 0.19 eV; (−1/−2) at 0.25 eV. That study's energy at a charge of −1 isn't plain r²SCAN's, whose self-interaction tends to spread a carrier. The trapped hole's energy is taken from its orbital, as calculated in the same structure without that carrier. Not all of that study's levels are settled.", "At a charge of −2, its 4 nearest As (at first 2.70 to 2.90 Å away) move about 0.25 Å outwards. At a charge of −1, with one unpaired electron, its 4 nearest As (at first 2.70 to 2.90 Å away) move about 0.25 Å outwards. At a charge of +2, one As atom nearby moves 2.5 Å, into the empty site, and then has 2 As at 2.55 to 2.58 Å.", "At a charge of −1 a carrier has a wide orbital, which in so small a cell gains up to 0.08 eV too much by exchange with itself, so it may be bound that much less.", "These further numbers aren't settled. By HSE06's own states, at +4, +3, +2, +1, 0, −1 and −2, (0/−1) lies 0.01 eV inside the valence band, and (+2/−1) lies 0.25 eV above the valence-band top. The energy of so spread a hole depends on the cell. At its one k-point, the perfect crystal's highest filled level lies 0.19 eV below the valence-band top, and the hole gains up to 0.08 eV by exchange with itself.", "Another form of this crystal is 2 meV per atom lower, so this one may be unstable to a distortion that this supercell can't hold."]}, "run_times": {"this_property": ["Our DFT code, r²SCAN single point, 2 runs (10 atoms): 12 s (36 k-points) and 25 s (144 k-points) on 4 vCPUs (AMD EPYC).", "Our DFT code, r²SCAN single point with band energies, 2 runs (10 atoms, 36 k-points): 18 s (bands at 17 k-points) and 36 s (bands at 62 k-points) on 4 vCPUs (AMD EPYC).", "Our DFT code, HSE06 single point with band energies (10 atoms, 48 k-points, bands at 2 k-points): 2.8 min on 16 vCPUs (AMD EPYC).", "Our DFT code, r²SCAN single point with band energies (10 atoms, 80 k-points, bands at 4 k-points): 18 s on 4 vCPUs (AMD EPYC).", "Our DFT code, r²SCAN DFPT Γ-point phonons, permittivity and Born charges with their ground state (10 atoms, 80 k-points, further k-points of its own for the field's response): 79 s on 16 vCPUs (AMD EPYC).", "pydefect, finite-size charge corrections, 39 runs: 2 to 4 s each on 4 vCPUs, summing to 87 s.", "Its runs, timed or not, include those on the perfect crystal, and the semilocal search for the defect's structures."]}}